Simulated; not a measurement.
{"formula": "CrIrGa2", "space_group": "Fm-3m", "property": "optical response and colour of a metal", "method": {"name": "r²SCAN", "program": "dft", "known_error": "In our tests on 21 metals, its reflectance near 633 nm missed the measured one by 4 percentage points in the median, but by 19 to 28 in copper, TiN and AuAl₂, and in an earlier test by 38 in VN."}, "notes": ["The spectrum is that of independent particles, without local fields or spin–orbit coupling. The free electrons' damping isn't calculated, but taken as 0.1 eV. The transitions between bands are smeared by 0.1 eV, and their lifetimes, which would smooth peaks and dips, are left out.", "A reflectance is a flat surface's at normal incidence, and the colour is that of its mirror reflection in daylight. They and ε are means over polarisations. The film is free-standing and has that mean ε, and the sunlight is AM1.5G. The sphere is far smaller than the wavelength, and a value for a range is a mean over photon energy.", "These are the figures of the magnetic order that is given, and can change much with that order. The plasma energy and colour can be far off if the moments are false.", "The lowest plasmon is taken as the first energy at which ε₁ rises through zero with an ε₂ under 2, or under 5 if that zero is sharp. The strongest peak of energy loss can lie far higher. Over 8 eV ε₁ often grazes zero, so the plasmon can be many eV wide, and another zero could have counted. Its energy hasn't been tested against measurement.", "The remaining notes are on the crystal's structure and ground state.", "r²SCAN puts the magnetic metals Cr, Fe and Co too low in energy beside many of their compounds, so one that has been made can seem unstable, most of all where that element is among its competing phases.", "r²SCAN can give a metal moments that are too large, or that the real one lacks, and can choose the wrong order."], "values": {"unscreened_plasma_energy_of_free_electrons_eV": 4.26, "lowest_plasmon_eV": 19.44, "interband_onset_eV": null, "reflectance_percent": {"450 nm": 44, "550 nm": 44, "633 nm": 46, "650 nm": 46}, "permittivity_at_633_nm": {"ε1": 4.1, "ε2": 16}, "interband_ε2": {"0.5 eV": 37, "0.75 eV": 30, "1 eV": 22, "1.25 eV": 19, "1.5 eV": 18, "2 eV": 15, "3 eV": 14, "5 eV": 11}, "colour_CIELAB": {"L*": 72, "a*": 2, "b*": 1, "C*": 2}, "sunlight_absorbed_by_an_opaque_piece_percent": 49, "daylight_through_a_10_nm_film_percent": 30, "absorption_of_a_small_sphere_in_water_um2_per_um3": {"400 to 700 nm": 14, "700 to 1350 nm": 7.0}, "mean_interband_ε2_from_800_to_2500_nm": 25}, "structure": {"cell": {"a": 6.081}, "sites": [["Cr", "4a", 0, 0, 0], ["Ir", "4b", 0.5, 0.5, 0.5], ["Ga", "8c", 0.25, 0.25, 0.25]], "relaxed_in": "r²SCAN", "starting_structure": "a calculated one from the Alexandria database"}, "ground_state": {"method": "r²SCAN", "program": "dft", "energy_above_hull_meV_per_atom": 34, "magnetic_order": "ferromagnetic"}, "notes_on_the_results": {"notes": ["The mean ε₁ first rises through zero at 1.21 eV, but with an ε₂ of 20 that is too damped to count as a plasmon. The lowest zero that is sharp, or has little loss, is the plasmon at 19.44 eV.", "Up to 8 eV, the mean ε₂ of the transitions between bands has a local peak of 13 at 6.1 eV. It is already over 1 at 0.3 eV, the lowest energy that is looked at, so no onset is given. A clear window, in which it stays under 1 just above the plasmon, is looked for only where the plasmon lies under 5 eV.", "The absorption of a small sphere of it in water has no strong, clear peak between 0.5 and 5 eV, but rises to 32 μm² per μm³ by 5 eV. The sphere's plasmon needs ε₁ near −3.5 and a small ε₂."]}, "run_times": {"this_property": ["r²SCAN single point with independent-particle optics (4 atoms, 16×16×16 k-mesh, 60 bands, k·p interpolation between the k-points, spin-polarised): 68 s on 4 vCPUs (Intel Xeon)."]}}